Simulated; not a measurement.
{"series": "Capture at the (+3/+2) level of defects on a site of O in β-Ga₂O₃", "what_changes": "the atom that is put in", "about": "These values are gathered from the members' own records, and the series may have further members that aren't given here. A pair of members is compared in the methods that have both. The methods disagree on it if two put it in opposite orders, each by more than any stated margin, and it's otherwise too close to tell if one is within that margin. Signs are counted likewise. A percentage is null where the mean size is within the margin. Agreement between methods doesn't show that they're right.", "quantities": [{"quantity": "the level above the valence band, in eV", "methods_and_checks": ["DFT, in supercells of 120 to 224 sites, with the screened hybrid HSE06, r²SCAN with 1/ε∞ of exact exchange (DD-r²SCAN), the middle-range hybrid HISS and plain r²SCAN. Each has its own band edges and its own curves, along the line between the two charges' minima. A small v is a vacancy. HSE06's levels passed their lab check, missing 55 measured ones, mostly in Si, Ge and GaN, by 0.13 eV on average (10% of the gap), while HISS's and r²SCAN's failed it. HSE06's differences within a host missed by 0.14 eV, nearly their own mean size, its only three in oxides were about 0.4 eV too shallow, and no gate oxide or silicon nitride was checked."], "members": [{"member": "S_O", "note": "It lies on site 1 of O's 3 kinds (3 Ga at a mean 1.91 Å in the crystal). +3 is never the stable charge. It's outside the gap in r²SCAN.", "HSE06": 0.55, "DD-r²SCAN": 1.21, "HISS": 1.09, "r²SCAN": -0.19}, {"member": "Se_O", "note": "It lies on site 1 of O's 3 kinds (3 Ga at a mean 1.91 Å in the crystal). +3 is never the stable charge.", "HSE06": 0.78, "DD-r²SCAN": 1.39, "HISS": 1.26, "r²SCAN": 0.05}, {"member": "Br_O", "note": "It lies on site 1 of O's 3 kinds (3 Ga at a mean 1.91 Å in the crystal). +2 is never the stable charge.", "HSE06": 0.59, "DD-r²SCAN": 1.0, "HISS": 1.11}, {"member": "Te_O", "note": "It lies on site 1 of O's 3 kinds (3 Ga at a mean 1.91 Å in the crystal). +3 is never the stable charge.", "HSE06": 1.52, "DD-r²SCAN": 2.12, "HISS": 1.95, "r²SCAN": 0.79}], "agreement": {"margin": 0.03, "all methods": {"on_each_member's_sign": {"agree": 3, "disagree": 1}, "on_each_pair's_order": {"agree": 5, "disagree": 1}}, "DD-r²SCAN against HSE06": {"on_each_member's_sign": {"agree": 4, "disagree": 0}, "on_each_pair's_order": {"agree": 5, "disagree": 1}, "mean_difference": 0.57, "mean_absolute_difference_as_percent_of_the_mean_size": 66.3, "mean_absolute_difference_in_changes_between_members_as_percent_of_their_mean_size": 24.5}, "HISS against HSE06": {"on_each_member's_sign": {"agree": 4, "disagree": 0}, "on_each_pair's_order": {"agree": 5, "disagree": 0, "too_close_to_tell": 1}, "mean_difference": 0.493, "mean_absolute_difference_as_percent_of_the_mean_size": 57.3, "mean_absolute_difference_in_changes_between_members_as_percent_of_their_mean_size": 11.9}, "r²SCAN against HSE06": {"on_each_member's_sign": {"agree": 2, "disagree": 1}, "on_each_pair's_order": {"agree": 3, "disagree": 0}, "mean_difference": -0.733, "mean_absolute_difference_as_percent_of_the_mean_size": 77.2, "mean_absolute_difference_in_changes_between_members_as_percent_of_their_mean_size": 1.0}}}, {"quantity": "the mean of the two charges' relaxation energies, in eV", "methods_and_checks": ["DFT, in supercells of 120 to 224 sites, with the screened hybrid HSE06, r²SCAN with 1/ε∞ of exact exchange (DD-r²SCAN), the middle-range hybrid HISS and plain r²SCAN. Each has its own band edges and its own curves, along the line between the two charges' minima. A small v is a vacancy. These missed their lab check: 20 in HSE06, mostly in GaN, were too large by 0.17 eV on average (53% of their mean), as an offset and not a factor, though changes within a host were good to 28%."], "members": [{"member": "S_O", "note": "It lies on site 1 of O's 3 kinds (3 Ga at a mean 1.91 Å in the crystal). +3 is never the stable charge. r²SCAN's rests on an extended curve.", "HSE06": 1.13, "DD-r²SCAN": 1.23, "r²SCAN": 0.97}, {"member": "Se_O", "note": "It lies on site 1 of O's 3 kinds (3 Ga at a mean 1.91 Å in the crystal). +3 is never the stable charge. r²SCAN's rests on an extended curve.", "HSE06": 1.15, "HISS": 1.24, "r²SCAN": 0.98}, {"member": "Br_O", "note": "It lies on site 1 of O's 3 kinds (3 Ga at a mean 1.91 Å in the crystal). +2 is never the stable charge. HSE06's, DD-r²SCAN's and HISS's rest on an extended curve.", "HSE06": 2.41, "DD-r²SCAN": 2.82, "HISS": 3.08}, {"member": "Te_O", "note": "It lies on site 1 of O's 3 kinds (3 Ga at a mean 1.91 Å in the crystal). +3 is never the stable charge.", "HSE06": 1.1, "DD-r²SCAN": 1.18, "HISS": 1.24, "r²SCAN": 0.99}]}, {"quantity": "the classical barrier to capturing an electron, in eV, where the level is in the gap and the curves give one under 2.5", "methods_and_checks": ["DFT, in supercells of 120 to 224 sites, with the screened hybrid HSE06, r²SCAN with 1/ε∞ of exact exchange (DD-r²SCAN), the middle-range hybrid HISS and plain r²SCAN. Each has its own band edges and its own curves, along the line between the two charges' minima. A small v is a vacancy. These missed their lab check: half of 16 in HSE06 were 0.12 to 2.3 eV where the measured activation energy is under 0.09, so a high one doesn't show that the real capture is slow."], "members": [{"member": "S_O", "note": "It lies on site 1 of O's 3 kinds (3 Ga at a mean 1.91 Å in the crystal). +3 is never the stable charge."}, {"member": "Se_O", "note": "It lies on site 1 of O's 3 kinds (3 Ga at a mean 1.91 Å in the crystal). +3 is never the stable charge."}, {"member": "Br_O", "note": "It lies on site 1 of O's 3 kinds (3 Ga at a mean 1.91 Å in the crystal). +2 is never the stable charge. HSE06's, DD-r²SCAN's and HISS's rest on an extended curve."}, {"member": "Te_O", "note": "It lies on site 1 of O's 3 kinds (3 Ga at a mean 1.91 Å in the crystal). +3 is never the stable charge."}]}, {"quantity": "the classical barrier to capturing a hole, in eV, where the level is in the gap and the curves give one under 2.5", "methods_and_checks": ["DFT, in supercells of 120 to 224 sites, with the screened hybrid HSE06, r²SCAN with 1/ε∞ of exact exchange (DD-r²SCAN), the middle-range hybrid HISS and plain r²SCAN. Each has its own band edges and its own curves, along the line between the two charges' minima. A small v is a vacancy. These missed their lab check: half of 16 in HSE06 were 0.12 to 2.3 eV where the measured activation energy is under 0.09, so a high one doesn't show that the real capture is slow."], "members": [{"member": "S_O", "note": "It lies on site 1 of O's 3 kinds (3 Ga at a mean 1.91 Å in the crystal). +3 is never the stable charge.", "HSE06": 0.07, "DD-r²SCAN": 0.0, "HISS": 0.0}, {"member": "Se_O", "note": "It lies on site 1 of O's 3 kinds (3 Ga at a mean 1.91 Å in the crystal). +3 is never the stable charge.", "HSE06": 0.02, "DD-r²SCAN": 0.02, "HISS": 0.0}, {"member": "Br_O", "note": "It lies on site 1 of O's 3 kinds (3 Ga at a mean 1.91 Å in the crystal). +2 is never the stable charge."}, {"member": "Te_O", "note": "It lies on site 1 of O's 3 kinds (3 Ga at a mean 1.91 Å in the crystal). +3 is never the stable charge.", "HSE06": 0.06, "r²SCAN": 0.01}]}]}